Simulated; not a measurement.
{"formula": "Mg2MnCr3S8", "space_group": "R-3m", "property": "magnetocrystalline anisotropy and orbital moments", "method": {"name": "r²SCAN with spin–orbit coupling, in the projected form, by second variation, summed by tetrahedra, without the spins' canting", "program": "dft", "known_error": "On 20 ferromagnetic metals in our tests, given their measured structures and orders, it had the measured easy direction for 16 and the anisotropy constant within a factor of two for 10, but another order can reverse its sign. r²SCAN has no unique form for spins that can tilt. On 60 random magnets with small cells, in the DFT code but with smearing, older PAW data and coarser k-meshes, the spin–orbit part in its multicollinear form, which we trust less, differed from the projected form's by a median of 21%, and had the other sign for 6."}, "notes": ["The anisotropy field is 2K/M, the magnetic hardness is √(K/μ₀M²), and the bound on the energy product is for a coercivity as large as that field.", "The anisotropy is for 0 K, and includes the dipolar energy. We haven't tested the orbital moments against measurements.", "An element's sites are numbered as they come in the structure.", "The remaining notes are on the crystal's structure and ground state.", "Without a U, r²SCAN can turn an insulating sulfide or selenide with moments into a metal, as r²SCAN did GaV₄S₈ in our tests, though most such metals had no gap in HSE06 either.", "r²SCAN can give a metal moments that are too large, or that the real one lacks, and can choose the wrong order."], "caution": "The crystal's structure or ground state is in some doubt; see the notes after the results.", "structure": {"cell": {"a": 7.218, "c": 17.668}, "sites": [["Mg", "6c", 0, 0, 0.3758], ["Mn", "3a", 0, 0, 0], ["Cr", "9d", 0.5, 0, 0.5], ["S", "6c", 0, 0, 0.2378], ["S", "18h", 0.1513, 0.8487, 0.0893]], "relaxed_in": "r²SCAN", "starting_structure": "a calculated one from the Materials Project"}, "values": {"anisotropy_constant_MJ_per_m3": 0.0067, "anisotropy_energy_meV_per_magnetic_atom": 0.0028, "easy_axis": "c", "direction_is_clear_of_the_k_point_error": true, "anisotropy_field_T": 0.03, "magnetic_hardness_parameter": 0.16, "bound_on_the_energy_product_kJ_per_m3": 13, "spin_magnetisation_T": 0.57, "orbital_moments_μB": {"spins along c": {"Cr": -0.017}, "spins along a": {"Cr": -0.017}}}, "ground_state": {"method": "r²SCAN", "program": "dft", "energy_above_hull_meV_per_atom": 26, "magnetic_order": "ferromagnetic"}, "notes_on_the_results": {"notes": ["Spin–orbit coupling is added to the collinear state by second variation. In r²SCAN the spin moments within atomic spheres are Mn 3.85, Cr 2.78, S1 −0.06, S2 −0.06 μB. The magnetic atoms are taken to be those of Mn and Cr.", "The easy axis is c. Spins at right angles to it, along a, cost 0.0028 meV per magnetic atom more, so K = 0.0067 MJ/m³, to within about 0.0011 from the k-points and how they are summed.", "In meV per magnetic atom, the energy along a less that along c is made of −0.0024 from spin–orbit coupling in second variation with smearing, −0.0009 from removing the smearing and +0.0060 from the dipolar fields between the atoms (without a sample's shape). Half the change in each element's spin–orbit energy is Mg +0.0001, Mn −0.0036, Cr +0.0024, S −0.0014. That splits what two elements cause together equally between them, and would add up to the first part if second order were exact.", "Orbital moments are means over a site's atoms, projected on orthogonalised (Löwdin) atomic orbitals, in second variation, and positive where parallel to the atom's spin.", "The dipolar part is summed over the spin density of the run without spin–orbit coupling. It leaves out each atom's field on itself, taking an atom to be all the points that lie nearest to it. With touching spheres as the atoms, it would be +0.0061 meV per magnetic atom, in place of +0.0060.", "In its projected form, r²SCAN sees the spin density only along the direction that is being tested, so a tilt of the spins away from that direction has no exchange field. Symmetry lets the spins cant when they lie along some of these directions. The projected form leaves out the energy of that canting, which can exceed the whole anisotropy, and reverse its sign.", "The finest k-mesh has 1,000 points. The directions' energies are summed on it by tetrahedra, which have no smearing but converge more slowly with the k-mesh. The density, the spin and orbital moments and the elements' shares have a Gaussian smearing of 0.1 eV. The PAW data and the cutoff, of 528 eV, are the defaults of the DFT code.", "The remaining notes are on the crystal's structure and ground state.", "The Mn ions lie on a symmetry axis and, by a rough count from the net moment, may have their d level partly filled, and no run started from a Jahn–Teller distortion that alternates from ion to ion. So r²SCAN could have missed a gap that needs such a distortion, or an order of the orbitals or charges."]}, "run_times": {"this_property": ["r²SCAN single point (14 atoms, 5×5×5 k-mesh, spin-polarised): 41 s on 4 vCPUs (Intel Xeon).", "NumPy and SciPy, dipolar sum over the spin density: 17 s on 4 vCPUs (Intel Xeon).", "r²SCAN single point with force-theorem magnetic anisotropy, continued from the converged state (14 atoms, 5×5×5 k-mesh, 10×10×10 k-mesh for the non-self-consistent bands, spin-polarised): 5.0 min on 4 vCPUs (Intel Xeon).", "Together these used 24 vCPU-minutes."]}}